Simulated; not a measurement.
{"formula": "Y6Si2SeS3", "space_group": "C2/m", "property": "band gap", "method": {"name": "HSE06, without phonons or spin–orbit coupling", "program": "dft", "known_error": "In our tests HSE06 closed several narrow gaps, of up to 0.3 eV, and an optical one of 0.75 eV. A zero can also be false where the real crystal has a lower symmetry."}, "notes": ["The calculation keeps the crystal's symmetry, so it could miss a gap that needs orbitals or charges to order, or atoms to pair."], "structure": {"cell": {"a": 17.52, "b": 4.025, "c": 8.07, "beta": 102.86}, "sites": [["Y", "4i", 0.1674, 0, 0.582], ["Y", "4i", 0.1699, 0, 0.0929], ["Y", "4i", 0.496, 0, 0.738], ["Si", "4i", 0.3337, 0, 0.667], ["Se", "2a", 0, 0, 0], ["S", "2c", 0, 0, 0.5], ["S", "4i", 0.3362, 0, 0.1637]], "relaxed_in": "r²SCAN", "starting_structure": "a calculated one from the Alexandria database"}, "values": {"band_gap_eV": 0.0}, "ground_state": {"method": "r²SCAN", "program": "dft", "energy_above_hull_meV_per_atom": 29, "band_gap_eV": 0.0, "magnetic_order": "none"}, "run_times": {"this_property": ["HSE06 single point with band energies (12 atoms, 64 k-points, bands at 13 k-points): 31 s on 16 vCPUs (AMD EPYC)."]}}